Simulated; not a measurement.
{"formula": "RbZn(HSeO3)2Cl", "space_group": "P2/c", "property": "point defect", "of": {"defect": "S on Cl's site"}, "method": {"name": "HSE06 supercell at one k-point, with the atoms held where r²SCAN left them after a search in PBEsol, and corrected for its size", "program": "VASP 6.6.1, with our DFT code for the band gap and the permittivities, and pydefect 0.10.1 for the correction"}, "notes": ["Charges from +1 to −1 were calculated, in a supercell of 104 atoms whose images lie 12.3 Å apart. There, at one mean-value k-point, away from Γ, VASP relaxed eleven defect structures with PBEsol, and then, with r²SCAN, the best at each charge that the defect held. A relaxation stops, often at its first step in the second functional, once it is predicted to gain under 4 meV more in the first or 8 meV in the second, and that gain is counted. One that runs out of steps may have up to 50 meV left. The size correction (after Kumagai and Oba) uses a static permittivity of 4.5 to 8.0 by axis.", "Each charge's spin was chosen at a k-point that splits degenerate levels, and in PBEsol unless another came close there, so a higher one may be the true one. Only the nearest neighbours are listed, so longer bonds may be left out.", "The remaining notes are on the crystal's structure and ground state.", "The gap in r²SCAN is typically 20 to 30% too narrow, by our tests."], "caution": "Some of these results are doubtful; see the notes after them.", "values": {"host_band_gap_eV": 5.9, "stable_charges": [1, 0, -1], "transition_levels": [{"charges": "+1/0", "above_valence_band_eV": 0.48, "below_conduction_band_eV": 5.43}, {"charges": "0/-1", "above_valence_band_eV": 2.93, "below_conduction_band_eV": 2.97}]}, "structure": {"cell": {"a": 6.426, "b": 6.157, "c": 10.733, "beta": 103.28}, "sites": [["Rb", "2e", 0, 0.1628, 0.25], ["Zn", "2f", 0.5, 0.5605, 0.25], ["H", "4g", 0.0687, 0.341, 0.589], ["Se", "4g", 0.2954, 0.311, 0.9886], ["Cl", "2f", 0.5, 0.9338, 0.25], ["O", "4g", 0.0326, 0.2155, 0.926], ["O", "4g", 0.2463, 0.4523, 0.1157], ["O", "4g", 0.3135, 0.491, 0.3835]], "relaxed_in": "r²SCAN", "starting_structure": "a measured one from the Crystallography Open Database"}, "ground_state": {"method": "r²SCAN", "program": "our DFT code", "energy_above_hull_meV_per_atom": 0, "magnetic_order": "none"}, "notes_on_the_results": {"notes": ["VASP then ran HSE06 on three of the defect's structures and on the perfect cell, with the atoms held. Those are the states that were stable in r²SCAN or might become so, and the hybrid hasn't tested any other charge. The valence-band top is the perfect cell's highest level, moved by r²SCAN's step from its k-point to the true top, and the gap of 5.9 eV is HSE06's by our DFT code.", "As the Fermi level rises through the gap, the defect's charge goes from +1 to 0, then −1. (+1/0) lies 0.48 eV above the valence-band top and 5.43 eV below the conduction-band bottom. (0/−1) lies 2.93 eV above the valence-band top and 2.97 eV below the conduction-band bottom.", "Counting from the valence-band top, the study from r²SCAN's energies, in the same gap, has (+1/0) at 0.64 eV; (0/−1) at 2.82 eV.", "At a charge of −1, it has 1 Zn at 2.20 Å, where Cl had 1 Zn at 2.30 Å. At a charge of 0, with one unpaired electron and 92% of the atoms' spin on one S, it has 1 Zn at 2.29 Å, where Cl had 1 Zn at 2.30 Å. At a charge of +1, with two unpaired electrons and 82% of the atoms' spin on one S, it has 1 Zn at 2.39 Å, where Cl had 1 Zn at 2.30 Å.", "In the study in r²SCAN, the last hole at a charge of +1 is bound hardly more deeply, if at all, than one that traps itself in the perfect crystal, which gains 0.80 eV with its self-interaction avoided. So it may belong or pass to the host, and that charge may not be stable. HSE06 often makes so wide a gap too narrow, by a few tenths of an eV or, in the widest, by over 2 eV, so levels may lie further from one edge or both than is given, and one just inside the true gap may be missed."], "on_the_method": {"known_error": "Only two deep acceptors' levels were checked, which were 0.06 and 0.13 eV deeper than measured."}}, "run_times": {"this_property": ["Our DFT code, r²SCAN single point (26 atoms, 24 k-points): 14 s on 4 vCPUs (Intel Xeon).", "Our DFT code, HSE06 single point with band energies (26 atoms, 12 k-points, bands at 1 k-point): 61 s on 16 vCPUs (Intel Xeon).", "Our DFT code, r²SCAN single point with band energies (26 atoms, 48 k-points, bands at 4 k-points): 13 s on 16 vCPUs (Intel Xeon).", "Our DFT code, r²SCAN DFPT Γ-point phonons, permittivity and Born charges with their ground state (26 atoms, 24 k-points, further k-points of its own for the field's response): 77 s on 16 vCPUs (Intel Xeon).", "pydefect, finite-size charge corrections, 12 runs: 2 to 4 s each on 4 vCPUs, summing to 32 s.", "Its runs, timed or not, include those on the perfect crystal, and the semilocal search for the defect's structures."]}}